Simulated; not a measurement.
{"formula": "Sr(BF4)F", "space_group": "C2/c", "property": "band gap under pressure", "method": {"name": "r²SCAN, from cells of slightly less and more volume with the shape and atoms relaxed, at 0 K", "program": "dft", "known_error": "In our tests of r²SCAN on nine mostly stiff crystals without moments, the gap's dE/d ln V was on average 1.0 eV from the measured one and its dE/dP 7 meV per GPa, though a soft crystal's error per GPa can be many times that."}, "notes": ["The remaining notes are on the crystal's structure and ground state.", "The gap of a halide in r²SCAN is typically 25 to 35% too narrow, by our tests."], "caution": "Some of these results are doubtful; see the notes after them.", "values": {"gap_slope_with_pressure_meV_per_GPa": 67.4, "gap_slope_with_log_volume_eV": -0.18, "least_direct_gap_slope_with_log_volume_eV": -0.18, "hydrostatic_bulk_modulus_GPa": 2.7}, "structure": {"cell": {"a": 8.588, "b": 7.934, "c": 8.4, "beta": 117.6}, "sites": [["Sr", "4c", 0.25, 0.25, 0], ["B", "4e", 0, 0.1382, 0.25], ["F", "4e", 0, 0.6653, 0.25], ["F", "8f", 0.0869, 0.2388, 0.1799], ["F", "8f", 0.1227, 0.0357, 0.3872]], "relaxed_in": "r²SCAN", "starting_structure": "a calculated one from the Alexandria database"}, "ground_state": {"method": "r²SCAN", "program": "dft", "energy_above_hull_meV_per_atom": 99, "band_gap_eV": 6.84, "magnetic_order": "none"}, "notes_on_the_results": {"notes": ["With 2% less and more volume (steps of 0.02 in ln V), and the shape and atoms relaxed, the pressure changes by +0.06 and −0.05 GPa, which is a bulk modulus of 2.7 GPa. Each 1% of volume changes a by −0.01%, b by 0.98% and c by 0.01%, and the angles too.", "The r²SCAN gap changes by +4 meV when squeezed and by −3 meV when stretched, so dE/d ln V is −0.18 eV and dE/dP is 67.4 meV per GPa.", "The gap stays direct, so the least direct gap has nearly the same slope.", "In this method a strain lowers the structure's energy, so it is mechanically unstable, and these results are for it with its symmetry kept.", "A slope of under 1 eV in the volume is within the method's error, so even its sign is unsure."]}, "run_times": {"this_property": ["r²SCAN relaxation in a fixed cell, 9 runs (14 atoms, 192 k-points): from 10 s (1 step) to 29 s (6 steps) on 16 vCPUs, summing to 2.2 min.", "r²SCAN single point with band energies (14 atoms, 36 k-points, bands at 56 k-points): 6 s on 16 vCPUs (AMD EPYC).", "r²SCAN single point with band energies, 2 runs (14 atoms, 36 k-points, bands at 42 k-points): 10 to 11 s each on 4 vCPUs (AMD EPYC).", "Together these used 38 vCPU-minutes."]}}